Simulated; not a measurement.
{"material": "amorphous B₁O₀.₉₁N₀.₃₉ on InGaAs₂", "family": "amorphous insulators on silicon, germanium and other cubic channels", "design": {"channel": "InGaAs2", "host": "B", "guest": null, "share": 0.3, "nitrogen": 0.3}, "what": "one periodic stack of amorphous B₁O₀.₉₁N₀.₃₉ and InGaAs₂(001), with two interfaces", "formula": "Ga24In24As40B84N36O84", "method": "A stack is periodic, with two abrupt interfaces on InGaAs₂(001), and has no native oxide, interlayer, hydrogen or fixed charge. Both of the channel's faces end in Ga and In. The insulator has just enough extra anions to take the electrons of the faces' cut bonds. The channel is an unstrained, ordered cell of eight atoms, and not a random alloy. The insulator was melted and quenched between the faces by the learned potential PET-MAD, with every mass set to 25 u, under restraints that keep the channel whole, its back bonds free of anions, the anions apart and the film unpolarised. Then r²SCAN relaxed it for up to about eight steps at one k-point, with the channel's inner planes held, and lined up the two sides by the potentials at their atoms. The insulator's edges are medians over 6 cells of the glass alone, which PET-MAD quenched and r²SCAN relaxed. They are from PBE0 with 1/ε∞ of exact exchange, in one snapshot of PET-MAD's zero-point and 300 K vibrations. The channel's edges are HSE06's at r²SCAN's lattice, with the valence edge raised as spin–orbit coupling raises r²SCAN's. The code is our DFT code, but for the channel's lattice and spin–orbit shift and the glass's ε∞, which are VASP's.", "check_against_measurements": {"summary": "This method failed its check, against internal photoemission from one group on 12 channels and photoemission from seven groups on silicon. Between channels, a change in the insulator's conduction edge over the channel's valence edge was 0.68 eV off (root mean square), where 0.5 was allowed and predicting no change gives 0.70. A change of insulator was 0.69 eV off for electrons, against 0.64, and 0.87 for holes, against 0.92. Without silica, both were about twice as far off as predicting no change. Against internal photoemission, the conduction edges of insulators other than silica lay 0.5 eV too low on silicon, on average, and 0.5 eV too high on germanium. Barriers for holes were 0.7 eV too high on average, and Al₂O₃'s and HfO₂'s on silicon 0.9 to 2.3 eV too high. Nine of the alloy channels weren't compared, SiGe among them. The channel's gap, which the barrier for electrons subtracts, is unchecked, as are the density, the permittivity and the bonds.", "properties": {}}, "caveats": ["The potential feels no long-range field, and it sets where the ions near the interface end up, and so the interface's dipole. Melting eight pairs again in r²SCAN moved their mean barriers by up to 0.7 eV, and the standard errors leave that out.", "A stack has a gap if r²SCAN gives it over 0.3 eV at its one k-point. The others are averaged in, and the mean is unsound if they are the majority.", "By our own rule, a cell is partly crystallised if its cations' strongest Bragg peak is over half a perfect crystal's. Glassy ones have 0.15 to 0.4 of it, and some lie between.", "The hybrid's gaps of these glasses can miss those of real films by about 2 eV either way. Silica's is 9.9 eV against a measured 8.9 (Afanas'ev and Stesmans, 2000)."], "this_stack": {"electron_barrier_ev": 5.121, "hole_barrier_ev": 2.464, "r2scan_gap_at_one_k_point_ev": 1.452}, "mean_of_all_stacks": {"electron_barrier_ev": null, "hole_barrier_ev": null, "percent_with_a_gap": 30.0}, "partly_crystallised": false, "strongest_bragg_peak_of_the_cations": 0.108, "mean_atom_of_the_channel_faces": {"bonds_to_insulator_anions": 2.125, "bonds_to_insulator_cations": 0.25, "bonds_along_the_face": 0.0, "share_with_under_four_bonds": 0.062}, "largest_force_left_ev_angstrom": 0.102, "quench_ps": 14.4, "structure_from_learned_potential": {"lattice_angstrom": [[11.782, 0.0, 0.0], [0.0, 11.782, 0.0], [0.0, 0.0, 33.554]], "sites_fractional": [["Ga", 0.9764, 0.9919, 0.4288], ["In", 0.2429, 0.2388, 0.4349], ["Ga", 0.0168, 0.5083, 0.4354], ["In", 0.2181, 0.7427, 0.4314], ["Ga", 0.5191, 0.0033, 0.4479], ["In", 0.7083, 0.2085, 0.4365], ["Ga", 0.4923, 0.5009, 0.4307], ["In", 0.7654, 0.7591, 0.4322], ["As", 0.1188, 0.3744, 0.3925], ["As", 0.397, 0.1215, 0.399], ["As", 0.1097, 0.8835, 0.3895], ["As", 0.3815, 0.6362, 0.3924], ["As", 0.6192, 0.3738, 0.3949], ["As", 0.8745, 0.1346, 0.391], ["As", 0.6119, 0.8788, 0.3967], ["As", 0.897, 0.6275, 0.3928], ["Ga", 0.0003, 0.2534, 0.3492], ["In", 0.2599, 0.0087, 0.351], ["Ga", 0.0007, 0.7506, 0.3478], ["In", 0.2527, 0.5012, 0.3496], ["Ga", 0.4991, 0.2509, 0.3513], ["In", 0.7459, 0.998, 0.3498], ["Ga", 0.5029, 0.7547, 0.3503], ["In", 0.7548, 0.5027, 0.3514], ["As", 0.1151, 0.125, 0.3072], ["As", 0.385, 0.375, 0.3072], ["As", 0.1151, 0.625, 0.3072], ["As", 0.385, 0.875, 0.3072], ["As", 0.6151, 0.125, 0.3072], ["As", 0.885, 0.375, 0.3072], ["As", 0.6151, 0.625, 0.3072], ["As", 0.885, 0.875, 0.3072], ["Ga", 0.0, 0.0, 0.2633], ["In", 0.25, 0.25, 0.2633], ["Ga", 0.0, 0.5, 0.2633], ["In", 0.25, 0.75, 0.2633], ["Ga", 0.5, 0.0, 0.2633], ["In", 0.75, 0.25, 0.2633], ["Ga", 0.5, 0.5, 0.2633], ["In", 0.75, 0.75, 0.2633], ["As", 0.1151, 0.375, 0.2195], ["As", 0.385, 0.125, 0.2195], ["As", 0.1151, 0.875, 0.2195], ["As", 0.385, 0.625, 0.2195], ["As", 0.6151, 0.375, 0.2195], ["As", 0.885, 0.125, 0.2195], ["As", 0.6151, 0.875, 0.2195], ["As", 0.885, 0.625, 0.2195], ["Ga", 0.0, 0.25, 0.1756], ["In", 0.25, 0.0, 0.1756], ["Ga", 0.0, 0.75, 0.1756], ["In", 0.25, 0.5, 0.1756], ["Ga", 0.5, 0.25, 0.1756], ["In", 0.75, 0.0, 0.1756], ["Ga", 0.5, 0.75, 0.1756], ["In", 0.75, 0.5, 0.1756], ["As", 0.1151, 0.125, 0.1317], ["As", 0.385, 0.375, 0.1317], ["As", 0.1151, 0.625, 0.1317], ["As", 0.385, 0.875, 0.1317], ["As", 0.6151, 0.125, 0.1317], ["As", 0.885, 0.375, 0.1317], ["As", 0.6151, 0.625, 0.1317], ["As", 0.885, 0.875, 0.1317], ["Ga", 0.0007, 0.0063, 0.0861], ["In", 0.2464, 0.2519, 0.0883], ["Ga", 0.9953, 0.5043, 0.0869], ["In", 0.2405, 0.7597, 0.0892], ["Ga", 0.5005, 0.9996, 0.0899], ["In", 0.7577, 0.2438, 0.0866], ["Ga", 0.4967, 0.5047, 0.0913], ["In", 0.7582, 0.7401, 0.0869], ["As", 0.1181, 0.3815, 0.0419], ["As", 0.3674, 0.1064, 0.0477], ["As", 0.118, 0.8847, 0.0416], ["As", 0.3817, 0.6313, 0.0493], ["As", 0.6118, 0.3822, 0.0497], ["As", 0.8902, 0.1242, 0.0375], ["As", 0.6198, 0.8746, 0.0458], ["As", 0.8761, 0.6091, 0.0394], ["Ga", 0.997, 0.2758, 0.9951], ["In", 0.2642, 0.9862, 0.9888], ["Ga", 0.001, 0.7453, 0.0037], ["In", 0.2409, 0.5273, 0.003], ["Ga", 0.5092, 0.2269, 0.0219], ["In", 0.7598, 0.9671, 0.9959], ["Ga", 0.478, 0.771, 0.0078], ["In", 0.737, 0.4575, 0.9912], ["B", 0.0558, 0.4926, 0.6032], ["N", 0.8748, 0.2214, 0.9181], ["B", 0.0934, 0.8289, 0.7152], ["B", 0.2063, 0.2103, 0.9403], ["O", 0.075, 0.7942, 0.7546], ["N", 0.3153, 0.0268, 0.8233], ["N", 0.0516, 0.4361, 0.9119], ["B", 0.4972, 0.0774, 0.744], ["B", 0.2438, 0.9323, 0.8334], ["B", 0.0265, 0.1507, 0.4866], ["B", 0.6161, 0.1338, 0.514], ["B", 0.3854, 0.3013, 0.6977], ["B", 0.1452, 0.6927, 0.5843], ["N", 0.6122, 0.0682, 0.5504], ["O", 0.876, 0.8826, 0.458], ["O", 0.8473, 0.962, 0.6844], ["O", 0.4625, 0.8889, 0.6592], ["O", 0.4137, 0.355, 0.5342], ["O", 0.508, 0.7165, 0.9556], ["N", 0.4834, 0.5354, 0.9197], ["N", 0.6292, 0.0917, 0.4742], ["B", 0.6318, 0.7461, 0.5554], ["B", 0.8086, 0.4434, 0.5596], ["N", 0.2182, 0.1107, 0.7581], ["B", 0.0635, 0.4936, 0.6722], ["O", 0.1136, 0.0762, 0.6166], ["N", 0.5904, 0.8619, 0.5592], ["O", 0.1859, 0.8881, 0.8012], ["O", 0.6643, 0.622, 0.4534], ["O", 0.5996, 0.026, 0.6716], ["N", 0.0782, 0.2338, 0.9445], ["N", 0.9669, 0.2513, 0.505], ["O", 0.6523, 0.583, 0.962], ["N", 0.3417, 0.3567, 0.6621], ["O", 0.3725, 0.7867, 0.905], ["B", 0.6738, 0.181, 0.9634], ["O", 0.1023, 0.4497, 0.8411], ["B", 0.5527, 0.6076, 0.9459], ["N", 0.2635, 0.676, 0.5803], ["B", 0.9895, 0.7111, 0.5878], ["O", 0.2902, 0.7799, 0.4841], ["B", 0.6059, 0.4057, 0.6615], ["O", 0.2951, 0.3962, 0.826], ["O", 0.5731, 0.1532, 0.9816], ["B", 0.3621, 0.856, 0.5006], ["B", 0.6329, 0.0341, 0.8544], ["O", 0.124, 0.9373, 0.9499], ["B", 0.6659, 0.4617, 0.7825], ["O", 0.6437, 0.6878, 0.6634], ["B", 0.65, 0.1011, 0.697], ["O", 0.2434, 0.6396, 0.7229], ["B", 0.7805, 0.1993, 0.8424], ["B", 0.8561, 0.0807, 0.6824], ["B", 0.3444, 0.5835, 0.5848], ["B", 0.4356, 0.7794, 0.6543], ["B", 0.1082, 0.1412, 0.7746], ["B", 0.417, 0.5768, 0.5153], ["O", 0.9623, 0.1269, 0.6769], ["B", 0.5067, 0.0854, 0.5718], ["O", 0.7633, 0.965, 0.5839], ["N", 0.7409, 0.0833, 0.9499], ["B", 0.3205, 0.4193, 0.4819], ["O", 0.1481, 0.3415, 0.7847], ["O", 0.3808, 0.3931, 0.4496], ["O", 0.9159, 0.4266, 0.4657], ["B", 0.1373, 0.2988, 0.5888], ["B", 0.662, 0.9609, 0.5639], ["N", 0.7189, 0.293, 0.9612], ["O", 0.491, 0.7247, 0.6229], ["O", 0.5083, 0.5683, 0.4887], ["B", 0.6441, 0.8978, 0.9105], ["B", 0.864, 0.9758, 0.5639], ["B", 0.8324, 0.8029, 0.9367], ["O", 0.0516, 0.7508, 0.8233], ["N", 0.2846, 0.589, 0.9472], ["O", 0.8758, 0.731, 0.5891], ["O", 0.2748, 0.1334, 0.9538], ["O", 0.7068, 0.4274, 0.5403], ["N", 0.759, 0.1517, 0.6866], ["B", 0.6888, 0.3319, 0.5176], ["O", 0.201, 0.8239, 0.6977], ["O", 0.3905, 0.8656, 0.9729], ["B", 0.5035, 0.9693, 0.6837], ["N", 0.0574, 0.6104, 0.5921], ["B", 0.4379, 0.0445, 0.819], ["B", 0.2093, 0.5777, 0.485], ["O", 0.8369, 0.3361, 0.707], ["N", 0.4524, 0.1932, 0.5749], ["N", 0.9658, 0.4126, 0.7578], ["B", 0.9604, 0.6761, 0.6892], ["O", 0.039, 0.9686, 0.7085], ["O", 0.8837, 0.154, 0.8315], ["B", 0.7629, 0.2757, 0.6845], ["B", 0.8284, 0.3023, 0.945], ["O", 0.8265, 0.541, 0.5802], ["B", 0.2993, 0.319, 0.5367], ["B", 0.3546, 0.4423, 0.8567], ["N", 0.5954, 0.2585, 0.5226], ["B", 0.5321, 0.4553, 0.8914], ["O", 0.4667, 0.3476, 0.7214], ["N", 0.8492, 0.6399, 0.6811], ["O", 0.3067, 0.1379, 0.6248], ["O", 0.1575, 0.2783, 0.634], ["O", 0.9518, 0.0359, 0.5775], ["O", 0.8885, 0.8267, 0.972], ["B", 0.6037, 0.6997, 0.6245], ["B", 0.3114, 0.0808, 0.784], ["B", 0.1827, 0.3985, 0.8178], ["B", 0.1929, 0.1409, 0.6395], ["O", 0.1171, 0.6619, 0.9773], ["O", 0.6864, 0.9569, 0.8785], ["O", 0.4179, 0.9421, 0.4822], ["O", 0.8929, 0.3656, 0.5587], ["N", 0.9911, 0.6017, 0.8691], ["B", 0.5426, 0.4331, 0.7267], ["B", 0.1368, 0.5987, 0.7287], ["B", 0.958, 0.4666, 0.9382], ["O", 0.5978, 0.1295, 0.7325], ["O", 0.6851, 0.1321, 0.843], ["O", 0.5627, 0.4715, 0.7642], ["N", 0.31, 0.5353, 0.498], ["O", 0.2292, 0.8852, 0.8698], ["B", 0.8513, 0.3943, 0.742], ["O", 0.605, 0.4721, 0.6953], ["O", 0.3088, 0.5255, 0.8801], ["N", 0.0383, 0.2254, 0.5755], ["B", 0.901, 0.9498, 0.492], ["B", 0.9302, 0.6445, 0.9028], ["O", 0.5236, 0.4222, 0.6332], ["N", 0.4278, 0.6203, 0.554], ["O", 0.6664, 0.475, 0.8227], ["B", 0.0594, 0.0741, 0.6895], ["B", 0.0352, 0.9845, 0.9382], ["N", 0.9701, 0.0432, 0.482], ["O", 0.5235, 0.0118, 0.8429], ["B", 0.048, 0.3236, 0.764], ["O", 0.0742, 0.1098, 0.8116], ["B", 0.0026, 0.5213, 0.7743], ["B", 0.9946, 0.6529, 0.8288], ["O", 0.3455, 0.4984, 0.6111], ["O", 0.7235, 0.8433, 0.9354], ["O", 0.0456, 0.1815, 0.8748], ["B", 0.6122, 0.6321, 0.4881], ["B", 0.4724, 0.8939, 0.5619], ["O", 0.3616, 0.7174, 0.6755], ["O", 0.1118, 0.5573, 0.7654], ["O", 0.1179, 0.4181, 0.5817], ["B", 0.7932, 0.6488, 0.5874], ["O", 0.2474, 0.3406, 0.4996], ["O", 0.4554, 0.9913, 0.7196], ["B", 0.407, 0.4279, 0.6359], ["B", 0.9936, 0.1787, 0.913], ["O", 0.2311, 0.3122, 0.9184], ["O", 0.4451, 0.9914, 0.5818], ["B", 0.36, 0.5541, 0.9161], ["O", 0.127, 0.1566, 0.4681], ["B", 0.3352, 0.1969, 0.5916], ["N", 0.9021, 0.3899, 0.9656], ["B", 0.1048, 0.8109, 0.7931], ["B", 0.353, 0.7251, 0.5568], ["B", 0.2164, 0.3543, 0.6583], ["N", 0.4354, 0.0982, 0.7796], ["O", 0.1764, 0.7425, 0.9144], ["N", 0.674, 0.6861, 0.5902], ["B", 0.2613, 0.8045, 0.8964], ["N", 0.9891, 0.7942, 0.6915], ["O", 0.0347, 0.2123, 0.7526], ["B", 0.4922, 0.2737, 0.5462], ["N", 0.2544, 0.2662, 0.5702], ["O", 0.4618, 0.4038, 0.8639], ["O", 0.8613, 0.9177, 0.5279], ["O", 0.942, 0.5889, 0.7993], ["B", 0.0543, 0.4972, 0.8738], ["O", 0.7681, 0.3146, 0.8455], ["N", 0.1204, 0.6052, 0.4638], ["B", 0.965, 0.2771, 0.5465], ["O", 0.6866, 0.324, 0.6575], ["O", 0.6448, 0.4243, 0.889], ["O", 0.7715, 0.3044, 0.4889], ["O", 0.003, 0.4655, 0.6389], ["B", 0.9976, 0.1509, 0.8394], ["O", 0.647, 0.7007, 0.518], ["O", 0.0761, 0.79, 0.5798], ["B", 0.2679, 0.7306, 0.6991], ["B", 0.8917, 0.3325, 0.4855], ["B", 0.1177, 0.3389, 0.9224], ["B", 0.0346, 0.112, 0.5898], ["B", 0.1928, 0.6667, 0.9447], ["B", 0.2443, 0.1418, 0.7163], ["B", 0.8429, 0.1084, 0.9306], ["N", 0.3802, 0.8345, 0.543], ["B", 0.4483, 0.8206, 0.9351], ["N", 0.9518, 0.0495, 0.9248], ["O", 0.8808, 0.7492, 0.9048], ["B", 0.944, 0.9041, 0.6929], ["O", 0.913, 0.5735, 0.9351], ["O", 0.7612, 0.4377, 0.7616], ["O", 0.5342, 0.8955, 0.9205], ["N", 0.0505, 0.5925, 0.6964], ["O", 0.3443, 0.2005, 0.7105], ["B", 0.7474, 0.664, 0.6738], ["O", 0.1599, 0.4294, 0.6813], ["N", 0.172, 0.1175, 0.6837], ["B", 0.6922, 0.4005, 0.8524]]}, "structure_after_r2scan": {"lattice_angstrom": [[11.782, 0.0, 0.0], [0.0, 11.782, 0.0], [0.0, 0.0, 33.554]], "sites_fractional": [["Ga", 0.9777, 0.9948, 0.4299], ["In", 0.2435, 0.2443, 0.4364], ["Ga", 0.0336, 0.5042, 0.4414], ["In", 0.2028, 0.7369, 0.4248], ["Ga", 0.5151, 0.988, 0.4483], ["In", 0.7024, 0.2062, 0.4386], ["Ga", 0.4839, 0.4979, 0.4328], ["In", 0.7701, 0.7541, 0.4334], ["As", 0.1181, 0.3728, 0.3923], ["As", 0.3964, 0.1204, 0.401], ["As", 0.1046, 0.89, 0.3871], ["As", 0.3829, 0.6387, 0.3928], ["As", 0.6136, 0.3728, 0.3965], ["As", 0.8728, 0.1373, 0.393], ["As", 0.6164, 0.8735, 0.3966], ["As", 0.9046, 0.6217, 0.3954], ["Ga", 0.9992, 0.253, 0.3499], ["In", 0.2621, 0.0113, 0.3515], ["Ga", 0.9968, 0.7479, 0.3482], ["In", 0.2531, 0.501, 0.3506], ["Ga", 0.4974, 0.2493, 0.3522], ["In", 0.7476, 0.9991, 0.3508], ["Ga", 0.5046, 0.7543, 0.3503], ["In", 0.7552, 0.5025, 0.3537], ["As", 0.1151, 0.125, 0.3072], ["As", 0.385, 0.375, 0.3072], ["As", 0.1151, 0.625, 0.3072], ["As", 0.385, 0.875, 0.3072], ["As", 0.6151, 0.125, 0.3072], ["As", 0.885, 0.375, 0.3072], ["As", 0.6151, 0.625, 0.3072], ["As", 0.885, 0.875, 0.3072], ["Ga", 0.0, 0.0, 0.2633], ["In", 0.25, 0.25, 0.2633], ["Ga", 0.0, 0.5, 0.2633], ["In", 0.25, 0.75, 0.2633], ["Ga", 0.5, 0.0, 0.2633], ["In", 0.75, 0.25, 0.2633], ["Ga", 0.5, 0.5, 0.2633], ["In", 0.75, 0.75, 0.2633], ["As", 0.1151, 0.375, 0.2195], ["As", 0.385, 0.125, 0.2195], ["As", 0.1151, 0.875, 0.2195], ["As", 0.385, 0.625, 0.2195], ["As", 0.6151, 0.375, 0.2195], ["As", 0.885, 0.125, 0.2195], ["As", 0.6151, 0.875, 0.2195], ["As", 0.885, 0.625, 0.2195], ["Ga", 0.0, 0.25, 0.1756], ["In", 0.25, 0.0, 0.1756], ["Ga", 0.0, 0.75, 0.1756], ["In", 0.25, 0.5, 0.1756], ["Ga", 0.5, 0.25, 0.1756], ["In", 0.75, 0.0, 0.1756], ["Ga", 0.5, 0.75, 0.1756], ["In", 0.75, 0.5, 0.1756], ["As", 0.1151, 0.125, 0.1317], ["As", 0.385, 0.375, 0.1317], ["As", 0.1151, 0.625, 0.1317], ["As", 0.385, 0.875, 0.1317], ["As", 0.6151, 0.125, 0.1317], ["As", 0.885, 0.375, 0.1317], ["As", 0.6151, 0.625, 0.1317], ["As", 0.885, 0.875, 0.1317], ["Ga", 0.0025, 0.0029, 0.0862], ["In", 0.2481, 0.2498, 0.0882], ["Ga", 0.9959, 0.5032, 0.0865], ["In", 0.2433, 0.7561, 0.0888], ["Ga", 0.5019, 0.9982, 0.0897], ["In", 0.7587, 0.2417, 0.0864], ["Ga", 0.4988, 0.5024, 0.0913], ["In", 0.7597, 0.7375, 0.0867], ["As", 0.1177, 0.3771, 0.0421], ["As", 0.367, 0.1027, 0.0478], ["As", 0.1175, 0.8796, 0.0419], ["As", 0.3837, 0.6259, 0.0487], ["As", 0.6128, 0.3797, 0.0496], ["As", 0.8901, 0.1182, 0.0379], ["As", 0.6195, 0.871, 0.0464], ["As", 0.8747, 0.6037, 0.0389], ["Ga", 0.9968, 0.2671, 0.9959], ["In", 0.2656, 0.9792, 0.9892], ["Ga", 0.0014, 0.7391, 0.0035], ["In", 0.2402, 0.5222, 0.003], ["Ga", 0.5101, 0.2232, 0.0223], ["In", 0.7612, 0.9572, 0.9963], ["Ga", 0.4793, 0.767, 0.008], ["In", 0.7359, 0.4477, 0.9894], ["B", 0.0598, 0.4861, 0.6058], ["N", 0.875, 0.2093, 0.9192], ["B", 0.1091, 0.8004, 0.7182], ["B", 0.2068, 0.2013, 0.9415], ["O", 0.1006, 0.7763, 0.7581], ["N", 0.3122, 0.0329, 0.8276], ["N", 0.0508, 0.4243, 0.9135], ["B", 0.4909, 0.0739, 0.7455], ["B", 0.2475, 0.9349, 0.8378], ["B", 0.0236, 0.1481, 0.4865], ["B", 0.6136, 0.1283, 0.5144], ["B", 0.3818, 0.298, 0.7034], ["B", 0.1592, 0.6843, 0.5872], ["N", 0.6115, 0.0608, 0.5501], ["O", 0.877, 0.8803, 0.4582], ["O", 0.8569, 0.9464, 0.6878], ["O", 0.4421, 0.8838, 0.6625], ["O", 0.4115, 0.3482, 0.5338], ["O", 0.5093, 0.7119, 0.9563], ["N", 0.4853, 0.5304, 0.9208], ["N", 0.6189, 0.0855, 0.4743], ["B", 0.6434, 0.7392, 0.5555], ["B", 0.81, 0.4375, 0.561], ["N", 0.2154, 0.0986, 0.76], ["B", 0.0606, 0.4787, 0.6752], ["O", 0.116, 0.0689, 0.6183], ["N", 0.5979, 0.8542, 0.5561], ["O", 0.1986, 0.8796, 0.8058], ["O", 0.6662, 0.6195, 0.4532], ["O", 0.6007, 0.0006, 0.6764], ["N", 0.0782, 0.2223, 0.946], ["N", 0.9654, 0.2446, 0.5067], ["O", 0.6509, 0.5793, 0.9648], ["N", 0.3383, 0.349, 0.6672], ["O", 0.3735, 0.7771, 0.906], ["B", 0.6743, 0.1684, 0.9647], ["O", 0.1093, 0.4384, 0.8436], ["B", 0.5528, 0.6024, 0.9471], ["N", 0.278, 0.6661, 0.5842], ["B", 0.0038, 0.7051, 0.5892], ["O", 0.2757, 0.743, 0.4842], ["B", 0.6054, 0.3908, 0.6673], ["O", 0.3006, 0.3845, 0.8272], ["O", 0.5779, 0.1389, 0.9856], ["B", 0.3626, 0.8197, 0.4974], ["B", 0.6312, 0.0374, 0.8574], ["O", 0.1235, 0.9287, 0.9522], ["B", 0.6743, 0.463, 0.7851], ["O", 0.648, 0.6762, 0.6643], ["B", 0.6502, 0.0818, 0.7001], ["O", 0.2537, 0.6106, 0.7204], ["B", 0.783, 0.1986, 0.8463], ["B", 0.8595, 0.0652, 0.6851], ["B", 0.3527, 0.567, 0.5883], ["B", 0.4386, 0.7725, 0.6543], ["B", 0.1054, 0.1256, 0.7765], ["B", 0.4283, 0.5595, 0.5186], ["O", 0.9622, 0.1177, 0.6779], ["B", 0.5008, 0.0727, 0.5685], ["O", 0.765, 0.9615, 0.5833], ["N", 0.7404, 0.0712, 0.9506], ["B", 0.3067, 0.4304, 0.4832], ["O", 0.149, 0.3246, 0.7882], ["O", 0.363, 0.3984, 0.4498], ["O", 0.922, 0.4236, 0.4682], ["B", 0.1364, 0.2918, 0.5897], ["B", 0.6649, 0.9552, 0.5629], ["N", 0.7172, 0.2811, 0.9616], ["O", 0.5039, 0.7338, 0.6224], ["O", 0.5194, 0.551, 0.491], ["B", 0.6446, 0.8919, 0.9101], ["B", 0.8686, 0.9665, 0.5649], ["B", 0.8325, 0.7935, 0.9361], ["O", 0.0674, 0.7386, 0.8267], ["N", 0.2848, 0.5826, 0.9473], ["O", 0.8902, 0.7259, 0.5888], ["O", 0.2767, 0.1257, 0.9551], ["O", 0.7066, 0.4212, 0.5425], ["N", 0.7596, 0.1316, 0.6906], ["B", 0.6885, 0.3276, 0.5189], ["O", 0.2117, 0.7968, 0.698], ["O", 0.392, 0.8607, 0.9733], ["B", 0.4951, 0.9592, 0.6865], ["N", 0.0701, 0.6052, 0.5969], ["B", 0.435, 0.0498, 0.8222], ["B", 0.2386, 0.624, 0.486], ["O", 0.833, 0.3148, 0.7145], ["N", 0.4473, 0.1805, 0.5722], ["N", 0.9695, 0.4008, 0.7609], ["B", 0.9661, 0.6661, 0.6923], ["O", 0.0487, 0.9644, 0.71], ["O", 0.8823, 0.1474, 0.8342], ["B", 0.7609, 0.2562, 0.6907], ["B", 0.8271, 0.2894, 0.9456], ["O", 0.8334, 0.5374, 0.5797], ["B", 0.2953, 0.3181, 0.5372], ["B", 0.3602, 0.4345, 0.8572], ["N", 0.5947, 0.2536, 0.5228], ["B", 0.537, 0.4525, 0.8923], ["O", 0.4608, 0.3478, 0.7275], ["N", 0.8557, 0.6334, 0.6812], ["O", 0.3087, 0.1312, 0.6247], ["O", 0.16, 0.2708, 0.6344], ["O", 0.9572, 0.0235, 0.5789], ["O", 0.8867, 0.8195, 0.972], ["B", 0.6143, 0.7003, 0.6254], ["B", 0.309, 0.0758, 0.7865], ["B", 0.187, 0.3848, 0.82], ["B", 0.195, 0.1354, 0.6406], ["O", 0.1168, 0.6551, 0.9774], ["O", 0.6861, 0.9537, 0.8788], ["O", 0.4037, 0.8972, 0.4712], ["O", 0.8905, 0.3561, 0.5605], ["N", 0.9967, 0.5905, 0.8708], ["B", 0.5429, 0.4276, 0.7318], ["B", 0.1455, 0.5765, 0.7291], ["B", 0.9565, 0.4549, 0.9388], ["O", 0.5941, 0.1201, 0.7339], ["O", 0.6843, 0.1374, 0.8491], ["O", 0.5677, 0.4669, 0.7691], ["N", 0.3177, 0.542, 0.5004], ["O", 0.234, 0.8916, 0.8752], ["B", 0.854, 0.3856, 0.7459], ["O", 0.6071, 0.4609, 0.7002], ["O", 0.3123, 0.5169, 0.8805], ["N", 0.0376, 0.2166, 0.5771], ["B", 0.9044, 0.9431, 0.4932], ["B", 0.9326, 0.6331, 0.9034], ["O", 0.5232, 0.4068, 0.6389], ["N", 0.4399, 0.5985, 0.5582], ["O", 0.6796, 0.4785, 0.8255], ["B", 0.0615, 0.068, 0.6907], ["B", 0.0344, 0.9731, 0.9393], ["N", 0.9734, 0.037, 0.4837], ["O", 0.5215, 0.0197, 0.8464], ["B", 0.0493, 0.3096, 0.7668], ["O", 0.0688, 0.0911, 0.8132], ["B", 0.0119, 0.5089, 0.776], ["B", 0.0067, 0.6421, 0.8306], ["O", 0.3473, 0.4823, 0.6144], ["O", 0.7234, 0.832, 0.9337], ["O", 0.0466, 0.1691, 0.8762], ["B", 0.62, 0.62, 0.4892], ["B", 0.4791, 0.8788, 0.5562], ["O", 0.3747, 0.6956, 0.6742], ["O", 0.123, 0.5387, 0.7665], ["O", 0.1161, 0.4112, 0.5827], ["B", 0.8048, 0.6462, 0.588], ["O", 0.2382, 0.3495, 0.5017], ["O", 0.4438, 0.9914, 0.7208], ["B", 0.4066, 0.4142, 0.6407], ["B", 0.9941, 0.1665, 0.9142], ["O", 0.2305, 0.303, 0.9199], ["O", 0.439, 0.975, 0.574], ["B", 0.3619, 0.5475, 0.9164], ["O", 0.116, 0.1585, 0.4627], ["B", 0.3327, 0.1883, 0.5906], ["N", 0.9003, 0.3781, 0.9664], ["B", 0.1225, 0.7983, 0.7969], ["B", 0.3687, 0.7043, 0.5593], ["B", 0.2139, 0.3423, 0.6616], ["N", 0.4324, 0.0942, 0.7818], ["O", 0.1771, 0.7383, 0.9151], ["N", 0.6872, 0.6888, 0.5918], ["B", 0.2627, 0.8018, 0.8982], ["N", 0.9991, 0.7825, 0.6975], ["O", 0.0325, 0.1994, 0.7555], ["B", 0.4887, 0.2657, 0.5455], ["N", 0.2524, 0.2607, 0.5702], ["O", 0.4694, 0.4006, 0.8642], ["O", 0.8672, 0.9067, 0.5289], ["O", 0.9548, 0.5815, 0.8004], ["B", 0.0578, 0.4854, 0.8755], ["O", 0.7757, 0.3147, 0.8483], ["N", 0.1398, 0.6058, 0.4625], ["B", 0.9635, 0.2681, 0.5486], ["O", 0.6834, 0.3058, 0.6644], ["O", 0.6508, 0.4249, 0.8912], ["O", 0.7713, 0.3034, 0.4893], ["O", 0.0042, 0.4557, 0.6406], ["B", 0.9964, 0.138, 0.841], ["O", 0.6565, 0.6845, 0.5197], ["O", 0.092, 0.7814, 0.5796], ["B", 0.2796, 0.7037, 0.6978], ["B", 0.8941, 0.3291, 0.4873], ["B", 0.1169, 0.3276, 0.9236], ["B", 0.0369, 0.1028, 0.5914], ["B", 0.1932, 0.6604, 0.9446], ["B", 0.2435, 0.1349, 0.7187], ["B", 0.8423, 0.0963, 0.931], ["N", 0.3954, 0.8047, 0.5375], ["B", 0.4499, 0.8149, 0.9352], ["N", 0.9509, 0.037, 0.9257], ["O", 0.8847, 0.7384, 0.9054], ["B", 0.9573, 0.895, 0.6971], ["O", 0.9097, 0.561, 0.9353], ["O", 0.7681, 0.4447, 0.7629], ["O", 0.5348, 0.8901, 0.9207], ["N", 0.0525, 0.5782, 0.6992], ["O", 0.3434, 0.1964, 0.7161], ["B", 0.753, 0.6561, 0.6747], ["O", 0.1508, 0.4079, 0.6863], ["N", 0.1741, 0.115, 0.6851], ["B", 0.7012, 0.4019, 0.8548]]}, "definitions": "The barrier for holes is the channel's valence edge less the insulator's, and that for electrons is the insulator's conduction edge less the channel's. By our own rule, the glass's valence edge passes over one filled level for every 20 anions, which in oxides usually puts it 0.2 to 0.7 eV under the highest, and with nitrogen can put it further. Its conduction edge passes over up to as many empty levels that are spread over fewer than ten atoms.", "notes_on_the_results": {"why_null": "Most of this design's stacks have no gap, so charge can cross their interfaces and pin the line-up. The mean barriers are left null, as are those of each stack with no gap."}, "run_times": ["r²SCAN and HSE06 on the channel's crystal in our DFT code (8 atoms): 279 s on 16 vCPUs (AMD EPYC).", "melt, quench and vibrations of the glass with PET-MAD, 6 runs (136 atoms): 3,403 to 3,578 s each on 4 vCPUs (AMD EPYC).", "r²SCAN relaxation of the glass in our DFT code, 6 runs (136 atoms): 225 to 454 s each on 16 vCPUs (AMD EPYC).", "levels of the glass in our DFT code, once with HSE06 and twice with dielectric-dependent PBE0, 6 runs (136 atoms): 219 to 426 s each on 16 vCPUs (AMD EPYC, Intel Xeon).", "melt and quench of the insulator on the channel with PET-MAD, 10 runs (292 atoms): 1,083 to 2,457 s each on 16 vCPUs (AMD EPYC, Intel Xeon).", "r²SCAN relaxation of the stack in our DFT code, 10 runs (292 atoms): 338 to 1,257 s each on 16 vCPUs (AMD EPYC, Intel Xeon)."]}